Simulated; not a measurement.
{"formula": "KSrPuBr6", "space_group": "P-31c", "property": "effective masses", "method": {"name": "r²SCAN+rVV10 without spin–orbit coupling or phonons, as the bare bands' conductivity masses, averaged over each edge's carriers at 300 K", "program": "The DFT code and BoltzTraP2 26.3.1"}, "notes": ["A carrier's mass is the harmonic mean over directions.", "The distance to the next band is the least at one k-point, among the states within 0.1 eV of the edge.", "The masses are averaged over magnetic domains.", "A density-of-states mass is that of one band with both spins which would hold as many carriers.", "The moments are held in their order, which a real crystal may have lost at 300 K. Another order, even of nearly the same energy, can halve or double a heavy mass.", "Values are capped at 50 mₑ. A heavier mass is only rough, and the interpolation's noise can make it far too light.", "In reality an actinide's 5f bands are much changed by spin–orbit coupling and by correlation, which are left out, so the figures for any edge that is made of them are only a rough guide.", "The remaining notes are on the crystal's structure and ground state.", "A partly filled 5f shell has several states in r²SCAN, and a calculation can end in one that is up to 0.1 eV per atom above the lowest, with another gap and another ranking of the magnetic orders.", "r²SCAN puts the filled 5f levels of plutonium too high and the empty ones too low, so the real gap may be much wider than r²SCAN's, as it was by 1.5 to 2 eV in our tests of three dioxides.", "With spin–orbit coupling a gap in r²SCAN+rVV10 is usually too narrow, so it needn't be nearer the real one than the gap without.", "r²SCAN+rVV10 can choose the wrong magnetic order, or give one to a crystal that really has none."], "caution": "Some of these results are doubtful; see the notes after them.", "structure": {"cell": {"a": 7.69, "c": 13.287}, "sites": [["K", "2b", 0, 0, 0], ["Sr", "2c", "1/3", "2/3", 0.25], ["Pu", "2d", "2/3", "1/3", 0.25], ["Br", "12i", 0.0156, 0.3684, 0.6273]], "relaxed_in": "r²SCAN+rVV10", "starting_structure": "a calculated one from the Alexandria database"}, "values": {"electron_mass_mₑ": "over 50", "electron_masses_by_direction_mₑ": {"in the ab plane": "over 50", "along c": "over 50"}, "electron_density_of_states_mass_mₑ": 17, "effective_density_of_conduction_states_at_300_K_per_cm3": 1.7e+21, "conduction_bottom_at": "M", "distance_to_the_next_conduction_band_of_its_spin_eV": 0.0, "distance_to_the_conduction_bottom_of_the_other_spin_eV": 1.68, "hole_mass_mₑ": "over 50", "hole_masses_by_direction_mₑ": {"in the ab plane": "over 50", "along c": "over 50"}, "hole_density_of_states_mass_mₑ": 22, "effective_density_of_valence_states_at_300_K_per_cm3": 2.7e+21, "valence_top_at": "L", "distance_to_the_next_valence_band_of_its_spin_eV": 0.0, "distance_to_the_valence_top_of_the_other_spin_eV": 1.77}, "ground_state": {"method": "r²SCAN+rVV10", "program": "dft", "energy_above_hull_meV_per_atom": 52, "magnetic_order": "ferromagnetic", "kind_of_order_is_decided_in_this_method": false}, "notes_on_the_results": {"notes": ["Electrons, whose edge lies at M: 100 mₑ in the ab plane and 320 along c, with a harmonic mean of 130. Their density-of-states mass, that of one band with both spins which would hold as many carriers as all their valleys do, is 16.7 mₑ. At the edge's own wavevector, the next band of its spin lies 0.01 eV higher. Among the states within 0.1 eV of the edge, that vertical distance falls to zero. The other spin's edge lies about 1.68 eV higher.", "The valence band comes within 0.02 eV of its top at M too.", "Holes, whose edge lies at L: 6200 mₑ in the ab plane and 8800 along c, with a harmonic mean of 6900. Their band comes within 0.02 eV of that edge at M, where the gap counts as direct. Their density-of-states mass, that of one band with both spins which would hold as many carriers as all their valleys do, is 22.3 mₑ. Two bands of one spin meet at the edge, to within 5 meV. The other spin's edge lies about 1.77 eV lower.", "HSE06 puts the valence top at Γ, so the holes' masses may differ from these.", "The gap of these bands, 1.11 eV, is well under HSE06's, 3.53, so their edges may be other states than the real ones, or have other shapes.", "The interpolation failed our checks on a uniform k-mesh of 96 points, so these masses are from one of 256, with any finer points near the band edges.", "A check of the slopes at some points suggests that the interpolation makes the electrons about 12% too heavy.", "The remaining notes are on the crystal's structure and ground state.", "The ground state's moments on plutonium are the spins alone, without the orbital moments that spin–orbit coupling brings. The real moments on plutonium, and their order, may be quite different, or they may vanish.", "The magnetic order is undecided, since the lowest states are too close to rank with confidence.", "A distortion to a lower symmetry strains the crystal by up to 0.4% and shifts atoms by up to 0.01 Å, which is averaged out in the structure that is given."], "on_the_method": {"known_error": "We have no test on magnets or on bands as narrow as its electrons' and holes', whose masses depend strongly on the functional, and whose real carriers often hop as small polarons."}}, "run_times": {"this_property": ["r²SCAN+rVV10 single point with band energies, 8 runs (18 atoms, 60 k-points, spin-polarised): from 1.8 min (bands at 57 k-points) to 18 min (bands at 320 k-points) on 16 vCPUs, summing to 69 min.", "BoltzTraP2, band interpolation and Boltzmann transport, 2 runs (18 atoms, 10 bands): 3 s (32 irreducible k-points) and 5 s (95 irreducible k-points) on 4 vCPUs (AMD EPYC).", "Together these used 18 vCPU-hours."]}}